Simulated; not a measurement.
{"formula": "LaCuTe2", "space_group": "P2_1/c", "property": "orbital make-up of the electronic states", "method": {"name": "r²SCAN+rVV10, with Löwdin's projections of the states", "program": "our DFT code", "known_error": "In our tests on 61 crystals, our DFT code and VASP agreed within 0.05 eV on a centre and 1 point on a share nine times in ten, but another choice of orbitals often changes a share by 10 to 60% of itself, and typically moves a centre by 0.1 eV, or by 0.3 for an early metal's d and 0.7 for a metal's p."}, "notes": ["Our DFT code projects the states on free atoms' orbitals, made orthogonal by Löwdin's method, and our own script averages over energy, so counts and shares are approximate.", "A shell's centre is the mean energy of the middle 80% of its filled states, over all its element's atoms, and its marks are the means around their 10% and 90% points. Its count includes its share of the bonds, so a formally empty shell has one too.", "Energies are from the valence-band top, and states are counted down to −12 eV, or −17 for La 5d, Te 5s and Te 5p. A shell may have gaps between its marks, so its centre is a mean and needn't be a level. Weight in a distant band can pull a mark far out, and the centre too.", "The shares of the highest filled and the lowest empty state are means over any states that are degenerate with them. Those within 0.3 eV can differ, since a flatter band nearby can outweigh that state.", "The rest of the states lies in shells that aren't named, such as most elements' outer s, or in no orbital, as between the atoms. Most metals' empty p shells aren't projected on, so their neighbours' counts and shares take in part of that weight.", "The d shell of La is wide enough to take in part of the neighbours' states, so its weight in the filled states can be too high.", "The f shell of La is empty in the free atom, so its count is mixed in from other states, and its weight in the filled states depends much on the projection.", "r²SCAN puts the empty f levels of La too low, so their share of the lowest empty states can be too high.", "These states are calculated without spin–orbit coupling, which would split Te 5p.", "The remaining notes are on the crystal's structure and ground state.", "r²SCAN+rVV10 puts Cu's and Ag's filled d levels too high, so such a compound's gap is typically 0.6 to 1.1 eV too narrow, and can close.", "With spin–orbit coupling a gap in r²SCAN+rVV10 is usually too narrow, so it needn't be nearer the real one than the gap without."], "caution": "The crystal's structure or ground state is in some doubt; see the notes after the results.", "structure": {"cell": {"a": 7.184, "b": 8.088, "c": 7.677, "beta": 95.73}, "sites": [["La", "4e", 0.1916, 0.0487, 0.3021], ["Cu", "4e", 0.443, 0.6519, 0.4516], ["Te", "4e", 0.0934, 0.7192, 0.4971], ["Te", "4e", 0.399, 0.11, 0.724]], "relaxed_in": "r²SCAN+rVV10", "starting_structure": "a calculated one from the Alexandria database"}, "values": {"filled_shells": {"La 5d": {"electrons_per_atom": 2.0, "centre_eV": null, "lower_mark_eV": null, "upper_mark_eV": -1.1}, "La 4f": {"electrons_per_atom": 0.2, "centre_eV": -1.65, "lower_mark_eV": -4.5, "upper_mark_eV": -0.6}, "Cu 3d": {"electrons_per_atom": 9.8, "centre_eV": -2.47, "lower_mark_eV": -3.6, "upper_mark_eV": -1.4}, "Te 5s": {"electrons_per_atom": 1.7, "centre_eV": -11.15, "lower_mark_eV": -11.7, "upper_mark_eV": -9.5}, "Te 5p": {"electrons_per_atom": 4.6, "centre_eV": -2.75, "lower_mark_eV": -4.6, "upper_mark_eV": -0.9}}, "shares_within_0.3_eV_of_the_valence_band_top_percent": {"Te 5p": 68, "Cu 3d": 17, "La 5d": 6, "La 4f": 5, "the rest": 3}, "shares_within_0.3_eV_of_the_conduction_band_bottom_percent": {"La 5d": 52, "Te 5p": 9, "La 4f": 9, "Cu 3d": 4, "Te 5s": 3, "the rest": 23}, "shares_of_the_highest_filled_state_percent": {"Te 5p": 72, "Cu 3d": 16, "La 5d": 5, "La 4f": 4, "the rest": 3}, "shares_of_the_lowest_empty_state_percent": {"La 5d": 61, "Te 5p": 7, "Te 5s": 6, "Cu 3d": 4, "La 4f": 2, "the rest": 19}}, "ground_state": {"method": "r²SCAN+rVV10", "program": "our DFT code", "energy_above_hull_meV_per_atom": 45, "magnetic_order": "none"}, "notes_on_the_results": {"notes": ["Part of La 5d lies far down, among the s bands, which pull its lower mark down to −9.4 eV, and can pull its centre too, which comes out at −3.19 eV, so neither is given as a value.", "The remaining notes are on the crystal's structure and ground state.", "Learned potentials relaxed some other structures of this formula and put them higher, and DFT didn't calculate them, so one may still be lower."]}, "run_times": {"this_property": ["Our DFT code, r²SCAN+rVV10 single point with density of states (16 atoms, 4×4×4 k-mesh, 448-point k-mesh for the density of states): 77 s on 16 vCPUs (AMD EPYC)."]}}